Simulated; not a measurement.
{"formula": "PtSn5Se4", "space_group": "I4/mmm", "property": "relaxed structure and formation energy", "method": {"name": "r²SCAN+rVV10", "program": "our DFT code"}, "notes": ["A learned potential took the relaxation's first steps, and DFT finished it. No distortion of lower symmetry was looked for, except any that an order of spins or orbitals brings, so the crystal may be unstable against one.", "The values with spin–orbit coupling rest on a further run, with no atom moved. All the others leave it out. In our tests on six compounds, our DFT code and VASP differed by 0.01 eV per atom on average in the coupling's effect on the formation energy.", "The hull is built from a list of measured and predicted phases of these elements, in the same method. Most of those were relaxed by a learned potential and then loosely by DFT, which in a few left the potential's cell as it was.", "In our tests the cohesive energies of 22 transition metals missed by 0.4 eV per atom on average, and a compound carries its elements' errors in proportion.", "The states at the Fermi level are averaged over about 0.1 eV.", "A label such as Sn1 counts that element's sites, in the structure's order.", "The formation energy is relative to fcc Pt, grey Sn and trigonal Se.", "Our list of phases has no other structure of this formula, so none was compared."], "values": {"formation_energy_eV_per_atom": -0.399, "energy_above_hull_meV_per_atom": 107, "cohesive_energy_eV_per_atom": 3.82, "band_gap_eV": 0.0, "states_at_fermi_level_per_eV_per_atom": 0.24, "unenhanced_sommerfeld_coefficient_mJ_per_K2_per_mol_of_atoms": 0.58, "density_g_per_cm3": 7.39, "volume_Å3_per_atom": 24.8, "magnetic_order": "none", "formation_energy_with_spin_orbit_eV_per_atom": -0.383, "band_gap_with_spin_orbit_eV": 0.0, "states_at_fermi_level_with_spin_orbit_per_eV_per_atom": 0.25, "dimensions_of_bonding": 3, "is_polar": false, "nearest_neighbours_Å": {"Pt–Sn": 2.67, "Sn–Se": 2.89}, "neighbours": {"Pt": "6 Sn (2 at 2.67 and 4 at 2.90 Å) [octahedron]", "Sn1": "4 Pt at 2.90 Å and 2 Se at 3.02 Å", "Sn2": "1 Pt at 2.67 Å and 5 Se (4 at 2.92 and 1 at 3.18 Å)", "Sn3": "6 Se (1 at 2.89, 4 at 2.90 and 1 at 2.99 Å) [SnSe₆ octahedron]", "Se1": "6 Sn (4 at 2.90, 1 at 2.99 and 1 at 3.18 Å)", "Se2": "6 Sn (1 at 2.89, 4 at 2.92 and 1 at 3.02 Å)"}, "shortest_distances_of_other_pairs_Å": {"Sn–Sn": 3.94}, "lowest_mixture_of_other_formulas": [{"formula": "SnSe", "space_group": "Pnma", "share_of_atoms": 0.8, "formation_energy_eV_per_atom": -0.478, "structure_is_from": "the Materials Project"}, {"formula": "PtSn", "space_group": "P6_3/mmc", "share_of_atoms": 0.2, "formation_energy_eV_per_atom": -0.615, "structure_is_from": "the Materials Project"}], "energy_above_that_mixture_meV_per_atom": 107}, "structure": {"cell": {"a": 4.101, "c": 29.501}, "sites": [["Pt", "2a", 0, 0, 0], ["Sn", "2b", 0, 0, 0.5], ["Sn", "4e", 0, 0, 0.0904], ["Sn", "4e", 0, 0, 0.2995], ["Se", "4e", 0, 0, 0.1981], ["Se", "4e", 0, 0, 0.3975]], "relaxed_in": "r²SCAN+rVV10", "before_relaxation": {"source": "a calculated one from the Alexandria database", "space_group": "I4/mmm", "cell": {"a": 4.15, "c": 29.983}, "sites": [["Pt", "2a", 0, 0, 0], ["Sn", "2b", 0, 0, 0.5], ["Sn", "4e", 0, 0, 0.0901], ["Sn", "4e", 0, 0, 0.2993], ["Se", "4e", 0, 0, 0.1994], ["Se", "4e", 0, 0, 0.3978]]}}, "notes_on_the_results": {"notes": ["Through its 2 Se, Sn1 shares corners with 10 Sn (Sn–Se–Sn 83 to 180°). Through its 5 Se, Sn2 shares edges with 8 Sn, and corners with 9 Sn (Sn–Se–Sn 83 to 180°). Through its 6 Se, Sn3 shares edges with 12 Sn, and corners with 6 Sn (Sn–Se–Sn 177 to 180°). That count leaves out Pt.", "No lower state came from starting with parallel spins.", "Its electrons could fill whole bands, but these overlap the next by at least 1.73 eV."], "on_the_method": {"known_error": "On compounds with a large volume per atom in our tests, it missed measured formation enthalpies by 0.06 eV per atom and volumes by 1.7% on average. Its competing phases and elements may have used any of our builds. Put on one zero, their energies agreed within 0.13 meV per atom in nine of ten, but about one magnetic run in fifty ended in another state."}}, "run_times": {"relaxation_and_ground_state": ["The learned potential PET-MAD, first guess at the structure, which DFT may not use (10 atoms): 10 s on 4 vCPUs (Intel Xeon).", "Our DFT code, r²SCAN+rVV10 single point, 5 runs (10 atoms): from 12 s (144 k-points, light settings) to 26 s (400 k-points) on 4 vCPUs (Intel Xeon), summing to 94 s.", "Our DFT code, r²SCAN+rVV10 relaxation (10 atoms, 243 k-points, 6 steps): 14 s on 16 vCPUs (AMD EPYC).", "Our DFT code, r²SCAN+rVV10 single point with band energies (10 atoms, 200 k-points, bands at 106 k-points): 14 s on 16 vCPUs (Intel Xeon).", "Our DFT code, r²SCAN+rVV10 single point with density of states (10 atoms, 81 k-points, 648-point k-mesh for the density of states): 6 s on 16 vCPUs (AMD EPYC).", "Our DFT code, r²SCAN+rVV10+SOC single point with density of states (10 atoms, 81 k-points, 648-point k-mesh for the density of states): 25 s on 16 vCPUs (AMD EPYC).", "Together these used 23 vCPU-minutes."]}}